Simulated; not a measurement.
{"formula": "CuPtWO6", "space_group": "Pc", "property": "band gap", "method": {"name": "HSE06, without phonons or spin–orbit coupling, but for the values that name the coupling", "program": "dft", "known_error": "In our tests on nine magnetic oxides of copper, HSE06's gap was always wider than the measured one, by 1.4 eV on average."}, "notes": ["Whether the gap is direct is judged in the zone of the magnetic cell, which is twice as large as the crystal's primitive cell and folds its bands.", "That is with the moments along c, and is only an estimate, since a magnet's band edges may be other states in the two methods.", "The remaining notes are on the crystal's structure and ground state.", "r²SCAN binds monovalent Cu in oxides too weakly against divalent Cu and the metal, by about 0.1 eV for each Cu atom in our test against measurement. So it makes Cu₂O unstable against CuO and Cu, though the real one is stable.", "r²SCAN can choose the wrong magnetic order, or give one to a crystal that really has none."], "structure": {"cell": {"a": 4.621, "b": 4.636, "c": 10.144, "beta": 115.64}, "sites": [["Cu", "2a", 0, 0.2492, 0], ["Pt", "2a", 0.327, 0.2639, 0.3313], ["W", "2a", 0.6672, 0.2405, 0.6696], ["O", "2a", 0.0218, 0.4287, 0.8265], ["O", "2a", 0.3203, 0.0577, 0.5046], ["O", "2a", 0.3798, 0.4722, 0.172], ["O", "2a", 0.6087, 0.029, 0.8116], ["O", "2a", 0.6977, 0.4315, 0.5063], ["O", "2a", 0.9665, 0.0673, 0.164]], "relaxed_in": "r²SCAN", "starting_structure": "a calculated one from the Alexandria database"}, "values": {"band_gap_eV": 2.27, "gap_type": "indirect", "least_direct_gap_eV": 2.33, "band_gap_with_spin_orbit_eV": 2.24, "sizes_of_the_largest_moments_within_atomic_spheres_μB": {"Cu": 0.77}}, "ground_state": {"method": "r²SCAN", "program": "dft", "energy_above_hull_meV_per_atom": 71, "band_gap_eV": 0.59, "band_gap_with_spin_orbit_eV": 0.57, "magnetic_order": "antiferromagnetic"}, "notes_on_the_results": {"notes": ["The gap with spin–orbit coupling is HSE06's, less the 0.03 eV that the coupling takes from the gap in r²SCAN on this structure.", "The remaining notes are on the crystal's structure and ground state.", "The crystal's relaxation began in space group P4_2nm with 18 atoms in the primitive cell, and didn't keep that symmetry."]}, "run_times": {"this_property": ["HSE06 single point with band energies (36 atoms, 20 k-points, bands at 12 k-points, spin-polarised): 2.9 min on 16 vCPUs (AMD EPYC)."]}}